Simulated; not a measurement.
{"formula": "Cu2HgSnSeS3", "space_group": "Cm", "property": "point defect", "of": {"defect": "Se vacancy"}, "method": {"name": "r²SCAN supercell at one k-point, searched from several starting structures in PBEsol, corrected for its size, and set against HSE06's band edges", "program": "VASP 6.6.1, with our DFT code for the band edges and the permittivity, and pydefect 0.10.1 for the correction", "known_error": "Seven anion vacancies' levels were 0.6 eV from measured ones on average; formation energies were 0.5 eV off for Schottky and Frenkel pairs, nearly all in halides, and a like calculation of neutral oxygen vacancies was 0.8 eV off; those tests had no host whose gap r²SCAN closes."}, "notes": ["Charges from +2 to −2 were calculated, in a supercell of 48 atoms whose images lie 10.5 Å apart. There, at one mean-value k-point, away from Γ, VASP relaxed 13 defect structures with PBEsol, and then, with r²SCAN, the best at each charge that the defect held. A relaxation stops, often at its first step in the second functional, once it is predicted to gain under 4 meV more in the first or 8 meV in the second, and that gain is counted. One that runs out of steps may have up to 50 meV left. The size correction (after Kumagai and Oba) uses a static permittivity of 14.2 to 17.0 by axis, from our DFT code's perturbation theory with r²SCAN. That functional gives this crystal next to no gap, so the permittivity is a rough one, from a coarse k-mesh that avoids the points of high symmetry.", "The remaining notes are on the crystal's structure and ground state.", "r²SCAN puts Cu's and Ag's filled d levels too high, so such a compound's gap is typically 0.6 to 1.1 eV too narrow, and can close."], "caution": "Some of these results are doubtful; see the notes after them.", "values": {"host_band_gap_eV": 0.62, "stable_charges": [0], "transition_levels": [], "formation_energy_with_fermi_level_at_valence_band_top_eV": {"0": 0.75, "-1": 2.29, "-2": 2.55}, "formation_energy_with_fermi_level_in_mid_gap_eV": 0.75, "growth_for_these_energies": {"favours_the_defect": "most", "chemical_potentials_from_elements_at_0_K_eV": {"Se": -0.52}, "in_equilibrium_with": ["the phases into which the crystal would decompose, in its place", "elemental Hg", "solid HgSe from the Materials Project"]}, "opposite_growth": {"chemical_potentials_from_elements_at_0_K_eV": {"Se": -0.44}, "in_equilibrium_with": ["the phases into which the crystal would decompose, in its place", "solid SnS from the Materials Project", "solid Sn₂S₃ from the Materials Project", "solid SnSe from the Materials Project"], "adds_to_formation_energy_eV": 0.08}}, "structure": {"cell": {"a": 7.993, "b": 7.996, "c": 6.811, "beta": 125.59}, "sites": [["Cu", "4b", 0, 0.2354, 0], ["Hg", "2a", 0.4927, 0, 0.4815], ["Sn", "2a", 0.9855, 0, 0.4834], ["Se", "2a", 0.3779, 0, 0.7762], ["S", "2a", 0.8892, 0, 0.7654], ["S", "4b", 0.351, 0.2607, 0.2053]], "relaxed_in": "r²SCAN", "starting_structure": "a calculated one from the Open Quantum Materials Database"}, "ground_state": {"method": "r²SCAN", "program": "our DFT code", "energy_above_hull_meV_per_atom": 26, "magnetic_order": "none"}, "notes_on_the_results": {"notes": ["Aligned by the mean electrostatic potential, HSE06's valence-band top lies 0.58 eV below r²SCAN's, and its conduction-band bottom 0.01 eV above r²SCAN's, whose gap is 0.04 eV with the supercell's settings. Since its bands meet or nearly do, r²SCAN's edges needn't be the same states as HSE06's, so whatever rests on them is rough. Spin–orbit coupling is left out, and may narrow that gap by up to a few tenths of an eV. Unless it is said below, a deep level stays put while those edges move, so its depth changes by that edge's shift.", "The defect is neutral at every Fermi level, with no level in the gap. No negative state was found to be stable in the gap (though the crossing (0/−2) lies only 0.28 eV inside the conduction band).", "At a charge of 0, its 2 nearest Cu (at first 2.45 Å away) move about 0.45 Å outwards, its nearest Sn (at first 2.56 Å away) moves about 0.4 Å inwards, and its nearest Hg (at first 2.65 Å away) moves about 0.7 Å inwards.", "At a charge of −2 it or the atoms near it can rearrange, but the best such structure that was found misses being stable by 0.56 eV where it comes nearest: one Hg atom nearby moves 2.1 Å, into the empty site, and then has 2 Cu at 2.75 to 2.81 Å, 3 S at 3.01 to 3.35 Å and 1 Sn at 3.03 Å.", "These energies put the crystal 26 meV per atom above its competing phases of other formulas, which is within the functional's error, so it is taken as level with them, which narrows the chemical potentials' range or fixes them.", "At a charge of −1, where it isn't stable, the last carriers may be the band's own, which only so small a cell holds near the defect. Only the nearest neighbours are listed, so longer bonds may be left out."]}, "run_times": {"this_property": ["Our DFT code, r²SCAN single point (8 atoms, 60 k-points): 6 s on 4 vCPUs (AMD EPYC).", "Our DFT code, HSE06 single point with band energies, 2 runs (8 atoms, 80 k-points): 1.7 min (bands at 5 k-points) and 2.6 min (bands at 2 k-points) on 16 vCPUs (Intel Xeon).", "Our DFT code, HSE06 single point (8 atoms, 80 k-points): 80 s on 16 vCPUs (Intel Xeon).", "Our DFT code, r²SCAN single point with band energies (8 atoms, 5×5×5 k-mesh, bands at 4 k-points): 12 s on 4 vCPUs (AMD EPYC).", "Our DFT code, r²SCAN DFPT permittivity and Born charges with their ground state (8 atoms, 48 k-points): 3.1 min on 16 vCPUs (Intel Xeon).", "Our DFT code, r²SCAN DFPT Γ-point phonons with their ground state (8 atoms, 48 k-points): 11 min on 16 vCPUs (Intel Xeon).", "pydefect, finite-size charge corrections, 11 runs: 2 s each on 4 vCPUs (AMD EPYC), summing to 22 s.", "Its runs, timed or not, include those on the perfect crystal, and any on an element, but not those behind its hull of competing phases."]}}